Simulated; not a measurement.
{"formula": "ScNi2B2C", "space_group": "I4/mmm", "property": "relaxed structure and formation energy", "method": {"name": "r²SCAN", "program": "dft", "known_error": "On alloys and other crystals with few anions or none in our tests, it missed measured formation enthalpies by 0.05 eV per atom and volumes by 1.5% on average. Its competing phases and elements may have used one too. Put on one zero, their energies agreed within 0.13 meV per atom in nine of ten, but about one magnetic run in fifty ended in another state."}, "notes": ["A learned potential took the relaxation's first steps, and DFT finished it. No distortion of lower symmetry was looked for, except any that an order of spins or orbitals brings, so the crystal may be unstable against one.", "The hull is built from a list of measured and predicted phases of these elements, in the same method. Most of those were relaxed by a learned potential and then loosely by DFT, which in a few left the potential's cell as it was.", "In our tests the cohesive energies of 22 transition metals missed by 0.4 eV per atom on average, and a compound carries its elements' errors in proportion.", "The states at the Fermi level are averaged over about 0.1 eV.", "Our list of phases has no other structure of this formula, so none was compared."], "values": {"formation_energy_eV_per_atom": -0.536, "energy_above_hull_meV_per_atom": 0, "cohesive_energy_eV_per_atom": 6.09, "band_gap_eV": 0.0, "states_at_fermi_level_per_eV_per_atom": 0.54, "unenhanced_sommerfeld_coefficient_mJ_per_K2_per_mol_of_atoms": 1.28, "density_g_per_cm3": 5.43, "volume_Å3_per_atom": 10.0, "magnetic_order": "none", "dimensions_of_bonding": 3, "is_polar": false, "nearest_neighbours_Å": {"B–C": 1.48, "Ni–B": 2.05, "Sc–C": 2.38}, "neighbours": {"Sc": "4 C at 2.38 Å, 8 B at 2.80 Å, 8 Ni at 3.14 Å and 4 Sc at 3.36 Å", "Ni": "4 B at 2.05 Å, 4 Ni at 2.38 Å and 4 Sc at 3.14 Å [NiB₄ tetrahedron]", "B": "1 C at 1.48 Å, 4 Ni at 2.05 Å and 4 Sc at 2.80 Å", "C": "2 B at 1.48 Å (180° apart) and 4 Sc at 2.38 Å"}, "lowest_mixture_of_other_formulas": [{"formula": "Sc3Ni4B4C3", "space_group": "I4/mmm", "share_of_atoms": 0.583, "formation_energy_eV_per_atom": -0.595, "structure_is_from": "our own calculations"}, {"formula": "Ni2B", "space_group": "I4/mcm", "share_of_atoms": 0.25, "formation_energy_eV_per_atom": -0.288, "structure_is_from": "the Materials Project"}, {"formula": "ScB2", "space_group": "P6/mmm", "share_of_atoms": 0.125, "formation_energy_eV_per_atom": -0.903, "structure_is_from": "the Materials Project"}, {"formula": "C", "share_of_atoms": 0.042}], "energy_above_that_mixture_meV_per_atom": -4}, "measured": ["Measured: band gap 0 eV (a metal, no gap)."], "structure": {"cell": {"a": 3.363, "c": 10.609}, "sites": [["Sc", "2a", 0, 0, 0], ["Ni", "4d", 0, 0.5, 0.25], ["B", "4e", 0, 0, 0.3605], ["C", "2b", 0, 0, 0.5]], "relaxed_in": "r²SCAN", "before_relaxation": {"source": "a calculated one, made by putting other elements into a structure from the Materials Project or the Crystallography Open Database and relaxing it with the learned potential PET-OMat", "space_group": "I4/mmm", "cell": {"a": 3.384, "c": 10.621}, "sites": [["Sc", "2a", 0, 0, 0], ["Ni", "4d", 0, 0.5, 0.25], ["B", "4e", 0, 0, 0.3601], ["C", "2b", 0, 0, 0.5]]}}, "notes_on_the_results": {"notes": ["Through its 4 C, Sc shares edges with 4 Sc, and corners with 4 Sc (Sc–C–Sc 180°). That count leaves out Ni and B.", "The formation energy is relative to hcp Sc (ferromagnetic in r²SCAN, unlike the real metal; the moments lower that metal by about 40 meV per Sc atom), ferromagnetic fcc Ni, α-rhombohedral B and graphite.", "The relaxed crystal is itself among the listed phases, one from our own calculations.", "No lower state came from starting with parallel or opposed spins."]}, "run_times": {"relaxation_and_ground_state": ["The learned potential PET-OMat, first guess at the structure, which DFT may not use (6 atoms): 7 s on 4 vCPUs (Intel Xeon).", "r²SCAN single point, 11 runs: from 3 s (6 atoms, 512 k-points, light settings) to 18 s (12 atoms, 256 k-points, spin-polarised, light settings) on 4 vCPUs, summing to 1.7 min.", "r²SCAN relaxation (6 atoms, 800 k-points, 7 steps): 19 s on 4 vCPUs (Intel Xeon Platinum 8488C).", "r²SCAN single point with band energies (6 atoms, 800 k-points, bands at 348 k-points): 12 s on 4 vCPUs (Intel Xeon Platinum 8488C).", "Together these used 9.5 vCPU-minutes."]}}